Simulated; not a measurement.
{"formula": "HgTe", "space_group": "F-43m", "property": "relaxed structure and ground state", "method": {"name": "optB88-vdW", "program": "VASP 6.6.1", "in_general": "The crystal is relaxed with density functional theory in VASP, a plane-wave PAW code, using optB88-vdW, a nonlocal van der Waals functional, with spin. DFT starts from a learned potential's guess (PET-MAD or PET-OMat) where that lies near the starting structure, and from the starting structure too where the guess goes far. A few collinear magnetic orders are tried wherever a moment survives, and the relaxation keeps the starting symmetry unless such an order lowers it. All this is at 0 K, for perfectly ordered crystals, without zero-point energy, spin–orbit coupling or a Hubbard U. VASP gives the energies, forces and stresses, and our own optimiser moves the atoms and the cell, with the stress corrected for the finite cutoff."}, "structure": {"cell": {"a": 6.631}, "sites": [["Hg", "4a", 0, 0, 0], ["Te", "4c", 0.25, 0.25, 0.25]], "relaxed_in": "optB88-vdW", "starting_structure": "a measured one from the Crystallography Open Database", "before_relaxation": {"space_group": "F-43m", "cell": {"a": 6.46}, "sites": [["Hg", "4a", 0, 0, 0], ["Te", "4c", 0.25, 0.25, 0.25]]}}, "values": {"volume_Å3_per_atom": 36.44, "density_g_per_cm3": 7.48, "formation_energy_eV_per_atom": -0.068, "band_gap_eV": 0.0, "magnetic_order": "none"}, "measured": ["Measured at an unlisted temperature: a = 6.460 Å (Delves and Lewis, Journal of Physics and Chemistry of Solids 24, 549, 1963; COD 1537778). The relaxed volume is 8.2% larger."], "notes_on_the_results": {"notes": ["Relaxed HgTe: space group F-43m, 2 atoms in the primitive cell, 36.44 Å³ per atom, 7.48 g/cm³", "Neighbours: Hg has 4 Te at 2.87 Å [HgTe₄ tetrahedron]. Te has 4 Hg at 2.87 Å.", "Formation energy: −0.068 eV per atom, from β-Hg (space group I4/mmm; optB88-vdW puts this form 26 meV per atom lower than α-Hg) and trigonal Te (space group P3_121).", "Magnetism: no moments. No lower state came from starting with parallel spins.", "Band gap (optB88-vdW): none, or under 0.05 eV, as the valence and conduction bands touch or nearly do. The density of states at the Fermi level, averaged over about 0.1 eV, is under 0.02 per eV per atom."]}, "run_times": {"this_calculation": ["VASP, optB88-vdW single point, 3 runs (2 atoms, light settings): from 10 s (8×8×8 k-mesh) to 29 s (8×8×8 k-mesh, spin-polarised) on 16 vCPUs (AMD EPYC), summing to 50 s.", "The learned potential PET-OMat, finite-difference Hessian to precondition DFT's relaxation, 2 runs (2 atoms): 9 to 10 s each on 4 vCPUs (AMD EPYC).", "VASP, optB88-vdW relaxation, 2 runs (2 atoms, 3 steps): 53 s (9×9×9 k-mesh) and 58 s (12×12×12 k-mesh) on 16 vCPUs (AMD EPYC).", "VASP, optB88-vdW single point with band energies (2 atoms, 9×9×9 k-mesh, bands at 248 k-points): 35 s on 16 vCPUs (AMD EPYC).", "Together these used 54 vCPU-minutes."]}}